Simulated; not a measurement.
{"formula": "C6H6BFO2", "space_group": "P2_1/c", "property": "spin–orbit splittings at the band edges", "method": {"name": "r²SCAN with spin–orbit coupling", "program": "dft", "known_error": "In our tests on 11 semiconductors with no atom heavier than tellurium, r²SCAN's split-off energies were typically 5% under the measured ones (in Carrier and Wei, arXiv:cond-mat/0403409), while its gaps are usually too narrow, and its spin splittings have had only one test against measurement (Sakano et al., arXiv:1205.3005)."}, "notes": ["The bands, and so the gap, were made self-consistent with spin–orbit coupling, with no atom moved.", "The crystal has an inversion, which with time reversal keeps every level twofold, so no band's spins are split.", "Coordinates of k are in the reciprocal axes of the conventional cell.", "The remaining notes are on the crystal's structure and ground state.", "In a crystal of molecules, the gap in r²SCAN+rVV10 was typically 35 to 45% narrower than by G₀W₀ in our tests."], "values": {"r²SCAN_gap_without_the_coupling_eV": 4.09, "r²SCAN_gap_with_the_coupling_eV": 4.09, "valence_top_at": "near k = (0.49, 0.44, 0.36)", "conduction_bottom_at": "near k = (0, 0.42, 0)", "valence_spin_splitting_meV": 0, "valence_spin_splitting_coefficient_α_eV_Å": 0, "conduction_spin_splitting_meV": 0, "conduction_spin_splitting_coefficient_α_eV_Å": 0}, "structure": {"cell": {"a": 5.496, "b": 5.002, "c": 21.31, "beta": 87.34}, "sites": [["C", "4e", 0.018, -0.0009, 0.3894], ["C", "4e", 0.0187, 0.1903, 0.3414], ["C", "4e", 0.1536, 0.6837, 0.2043], ["C", "4e", 0.1612, 0.2004, 0.6094], ["C", "4e", 0.3335, 0.4884, 0.2025], ["C", "4e", 0.3321, 0.1988, 0.6548], ["H", "4e", 0.1469, 0.6697, 0.7419], ["H", "4e", 0.1574, 0.1556, 0.8389], ["H", "4e", 0.1682, 0.1459, 0.0735], ["H", "4e", 0.295, 0.1072, 0.9429], ["H", "4e", 0.3912, 0.7239, -0.0005], ["H", "4e", 0.4701, 0.4791, 0.2374], ["B", "4e", 0.2159, -0.0033, 0.4398], ["O", "4e", 0.2614, 0.7387, 0.9695], ["O", "4e", 0.3497, 0.2163, 0.4554], ["F", "4e", 0.4935, 0.6094, 0.3467]], "relaxed_in": "r²SCAN+rVV10", "starting_structure": "a measured one from the Crystallography Open Database"}, "ground_state": {"method": "r²SCAN+rVV10", "program": "dft", "energy_above_hull_meV_per_atom": 225, "magnetic_order": "none"}, "notes_on_the_results": {"notes": ["Without the coupling, neither edge is a threefold level that lies clear of the other bands, so no split-off energy is given.", "The remaining notes are on the crystal's structure and ground state.", "Its volume ends 10% smaller than in the measured structure from which it began. The calculation leaves out thermal and zero-point expansion."]}, "run_times": {"this_property": ["r²SCAN single point, 2 runs (64 atoms): 7 s (18 k-points) and 19 s (72 k-points) on 16 vCPUs (Intel Xeon).", "r²SCAN single point with band energies, 3 runs (64 atoms, 18 k-points): from 11 s (bands at 40 k-points) to 22 s (bands at 63 k-points) on 16 vCPUs, summing to 53 s.", "r²SCAN+SOC single point with band energies (64 atoms, 18 k-points, with a search for the band edges over many further k-points): 26 s on 16 vCPUs (AMD EPYC).", "Together these used 28 vCPU-minutes."]}}